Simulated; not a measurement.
{"formula": "SbI3", "space_group": "R-3", "property": "relaxed structure and ground state", "method": {"name": "MS2", "program": "VASP 6.6.1", "in_general": "The crystal is relaxed with density functional theory in VASP, a plane-wave PAW code, using MS2, a meta-GGA functional, with spin. DFT starts from a learned potential's guess (PET-MAD or PET-OMat) where that lies near the starting structure, and from the starting structure too where the guess goes far. A few collinear magnetic orders are tried wherever a moment survives, and the relaxation keeps the starting symmetry unless such an order lowers it. All this is at 0 K, for perfectly ordered crystals, without zero-point energy, spin–orbit coupling, a Hubbard U or long-range dispersion forces. VASP gives the energies, forces and stresses, and our own optimiser moves the atoms and the cell, with the stress corrected for the finite cutoff. In our tests, runs on one structure settled in states up to 0.17 eV per atom apart, and volumes were up to 8% too small.", "caveats": ["Spin–orbit coupling, which is left out, may narrow this gap. In our tests on 207 iodides, pooled over methods from PBE and r²SCAN to hybrids and G₀W₀, it took 0.2 eV off the gap in the median, and up to 0.5."]}, "structure": {"cell": {"a": 7.541, "c": 21.697}, "sites": [["Sb", "6c", 0, 0, 0.1674], ["I", "18f", 0.0154, 0.3356, 0.915]], "relaxed_in": "MS2", "starting_structure": "a measured one from the Crystallography Open Database", "before_relaxation": {"space_group": "R-3", "cell": {"a": 7.48, "c": 20.9}, "sites": [["Sb", "6c", 0, 0, 0.182], ["I", "18f", 0.002, 0.3415, 0.9195]]}}, "values": {"volume_Å3_per_atom": 44.52, "density_g_per_cm3": 4.68, "formation_energy_eV_per_atom": -0.328, "band_gap_eV": 2.28, "least_direct_gap_eV": 2.3, "magnetic_order": "none"}, "measured": ["Measured at an unlisted temperature: a = 7.480 Å and c = 20.900 Å (Zeitschrift für Kristallographie 123, 67, 1966; COD 8104286). The relaxed volume is 5.5% larger. In the measured cell, the relaxed fractional coordinates put the farthest atom 0.30 Å from its measured place."], "notes_on_the_results": {"notes": ["Relaxed SbI₃: space group R-3, 8 atoms in the primitive cell, 44.52 Å³ per atom, 4.68 g/cm³", "Neighbours: Sb has 6 I (3 at 3.01 and 3 at 3.05 Å) [SbI₆ octahedron]. I has 2 Sb at 3.01 and 3.05 Å (92° apart).", "The strongest bonds, judged by their lengths, form layers, and the shortest contact between those is I–I at 4.44 Å.", "DFT ends in this structure both from the starting structure and from a learned potential's guess.", "Formation energy: −0.328 eV per atom, from rhombohedral Sb (space group R-3m) and solid I₂ (space group Cmce).", "Magnetism: no moments survive from a start with parallel spins.", "Band gap (MS2): 2.28 eV, indirect, from a point near k = (0.14, 0, 1.5) to the zone-boundary point k = (0, 0, 1.5). At their nearest, the two edges' k-points lie 0.14 Å⁻¹ apart. The least direct gap is 2.30 eV, at the zone-boundary point k = (0, 0, 1.5). Spin–orbit coupling, which is left out, may narrow this gap. In our tests on 207 iodides, pooled over methods from PBE and r²SCAN to hybrids and G₀W₀, it took 0.2 eV off the gap in the median, and up to 0.5. Here k is in the reciprocal axes of the conventional cell."]}, "run_times": {"this_calculation": ["VASP, MS2 single point, 2 runs (8 atoms, 16 k-points, spin-polarised, light settings): 1.9 to 2.0 min each on 4 vCPUs (AMD EPYC).", "The learned potential PET-OMat, finite-difference Hessian to precondition DFT's relaxation, 3 runs (8 atoms): 12 to 13 s each on 4 vCPUs (AMD EPYC), summing to 37 s.", "VASP, MS2 relaxation, 2 runs (8 atoms, 16 k-points): 5.4 min (6 steps) and 5.9 min (7 steps) on 4 vCPUs (AMD EPYC).", "VASP, MS2 relaxation (8 atoms, 4×4×4 k-mesh, 3 steps): 4.8 min on 16 vCPUs (AMD EPYC).", "VASP, MS2 single point with band energies (8 atoms, 3×3×3 k-mesh, bands at 83 k-points): 13 min on 4 vCPUs (AMD EPYC).", "Together these used 3.2 vCPU-hours."]}}